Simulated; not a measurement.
{"formula": "BaAg2SiTe2Se2", "space_group": "C2", "property": "Seebeck coefficient against doping and temperature", "of": {"carriers": "electrons"}, "method": {"name": "Boltzmann equation at a constant relaxation time, on HSE06's bands with spin–orbit coupling, as our own script fitted them to its levels and r²SCAN's", "program": "The DFT code and BoltzTraP2 26.3.1", "known_error": "In our tests on 16 doped crystals with gaps under 1 eV in r²SCAN, it missed 66 measured coefficients by 20 μV/K in the median, and nine in ten by under 70."}, "notes": ["BoltzTraP2 interpolated the bands from 167 k-points that symmetry leaves distinct, and misses further points near the edges by about 1 meV.", "Each mass is that of one parabolic band with as many electrons and the same conductivity or Seebeck coefficient.", "The values without an axis are for grains of all orientations side by side. In so low a symmetry the axes are the conductivity's principal ones, which are found anew at each doping and temperature.", "While one sign of carrier conducts, the coefficient depends on how the relaxation time changes with energy, and not on its length. The second set of values has scattering in proportion to the density of states, which in doped crystals missed measurements by more, nearly always falling short, and sometimes had the wrong sign.", "Doping only moves the Fermi level in the static crystal's bands, which is crude at 10²¹ per cm³. Phonon drag and polarons are left out, and whether the crystal can be so doped or so heated isn't calculated.", "The remaining notes are on the crystal's structure and ground state.", "r²SCAN+rVV10 puts Cu's and Ag's filled d levels too high, so such a compound's gap is typically 0.6 to 1.1 eV too narrow, and can close."], "caution": "Some of these results are doubtful; see the notes after them.", "values": {"net_doping_per_cm3": [1e+18, 1e+19, 1e+20, 1e+21], "seebeck_coefficient_microvolt_per_K": {"300 K": [-380, -191, -58, null], "600 K": [-471, -276, -111, null], "900 K": [-518, -336, -161, -82]}, "seebeck_coefficient_with_scattering_by_density_of_states_microvolt_per_K": {"300 K": [-330, -148, -32, null], "600 K": [-418, -225, -64, null], "900 K": [-452, -272, -93, 34]}, "seebeck_coefficient_by_axis_microvolt_per_K": {"best conducting": {"300 K": [-378, -190, -57, null], "600 K": [-468, -274, -107, null], "900 K": [-518, -329, -152, -96]}, "second": {"300 K": [-381, -193, -60, null], "600 K": [-475, -281, -118, null], "900 K": [-522, -346, -174, -69]}, "third": {"300 K": [-379, -190, -56, null], "600 K": [-468, -274, -107, null], "900 K": [-513, -332, -157, -72]}}, "conductivity_over_relaxation_time_1e18_per_ohm_m_s": {"300 K": [0.067, 0.67, 6.1, null], "600 K": [0.064, 0.63, 5.8, null], "900 K": [0.06, 0.59, 5.4, 32]}, "conductivity_over_relaxation_time_by_axis_1e18_per_ohm_m_s": {"best conducting": {"300 K": [0.081, 0.8, 7.1, null], "600 K": [0.076, 0.75, 6.8, null], "900 K": [0.07, 0.68, 6.2, 43]}, "second": {"300 K": [0.067, 0.66, 6.3, null], "600 K": [0.065, 0.64, 6.2, null], "900 K": [0.063, 0.62, 5.9, 31]}, "third": {"300 K": [0.054, 0.54, 4.8, null], "600 K": [0.051, 0.5, 4.6, null], "900 K": [0.047, 0.46, 4.2, 23]}}, "undoped_seebeck_coefficient_microvolt_per_K": {"600 K": 81, "900 K": 62}, "undoped_seebeck_coefficient_with_scattering_by_density_of_states_microvolt_per_K": {"600 K": 168, "900 K": 130}, "undoped_seebeck_coefficient_by_axis_microvolt_per_K": {"best conducting": {"600 K": 263, "900 K": 184}, "second": {"600 K": -213, "900 K": -147}, "third": {"600 K": 117, "900 K": 95}}, "undoped_conductivity_over_relaxation_time_1e18_per_ohm_m_s": {"600 K": 0.00031, "900 K": 0.011}, "undoped_conductivity_over_relaxation_time_by_axis_1e18_per_ohm_m_s": {"best conducting": {"600 K": 0.00039, "900 K": 0.015}, "second": {"600 K": 0.00028, "900 K": 0.01}, "third": {"600 K": 0.00026, "900 K": 0.0093}}, "undoped_carriers_of_each_sign_per_cm3": {"600 K": 2200000000000000.0, "900 K": 8.6e+16}, "fermi_level_above_the_conduction_band_bottom_eV": {"300 K": [-0.05, 0.02, 0.18, null], "600 K": [-0.15, -0.03, 0.16, null], "900 K": [-0.28, -0.1, 0.13, 0.48]}, "conductivity_mass_in_electron_masses": {"300 K": [0.42, 0.42, 0.46, null], "600 K": [0.44, 0.45, 0.48, null], "900 K": [0.48, 0.48, 0.52, 0.87]}, "seebeck_mass_in_electron_masses": {"300 K": [0.41, 0.41, 0.42, null], "600 K": [0.42, 0.42, 0.44, null], "900 K": [0.45, 0.45, 0.49, 0.95]}, "highest_power_factor_over_relaxation_time_1e10_W_per_m_K2_s": {"300 K": 3.5, "600 K": 13, "900 K": 22}, "doping_at_that_power_factor_per_cm3": {"300 K": 7e+20, "600 K": 8e+20, "900 K": 1e+21}, "seebeck_coefficient_at_that_power_factor_microvolt_per_K": {"300 K": -34, "600 K": -64, "900 K": -83}, "with_a_coefficient_of_at_least_100_microvolt_per_K": {"highest_power_factor_over_relaxation_time_1e10_W_per_m_K2_s": {"300 K": 2.6, "600 K": 7.2, "900 K": 19}, "doping_at_that_power_factor_per_cm3": {"300 K": 2e+19, "600 K": 7e+19, "900 K": 4e+20}, "seebeck_coefficient_at_that_power_factor_microvolt_per_K": {"300 K": -132, "600 K": -131, "900 K": -100}}, "gap_of_these_bands_eV": 0.93}, "structure": {"cell": {"a": 10.027, "b": 8.425, "c": 7.299, "beta": 132.49}, "sites": [["Ag", "2a", 0, 0, 0], ["Ag", "2a", 0, 0.3561, 0], ["Ba", "2b", 0, 0.6536, 0.5], ["Si", "2b", 0, 0.1374, 0.5], ["Te", "4c", 0.2028, 0.3061, 0.8869], ["Se", "4c", 0.1829, -0.0114, 0.4885]], "relaxed_in": "r²SCAN+rVV10", "starting_structure": "a calculated one from the Open Quantum Materials Database"}, "ground_state": {"method": "r²SCAN+rVV10", "program": "dft", "energy_above_hull_meV_per_atom": 39, "magnetic_order": "none"}, "notes_on_the_results": {"notes": ["The bands are r²SCAN's, corrected by a fit to HSE06's own levels at 40 k-points. Near the edges the fit misses a point that is left out of it by about 1 meV, on average.", "The bands have a gap of 0.93 eV, against a gap of 0.53 eV in r²SCAN with spin–orbit coupling. HSE06 was made self-consistent on a thin k-mesh, which can widen a narrow gap by about 0.05 eV.", "Within 0.3 eV of their bottom, the conduction bands have minima at the zone-boundary point k = (0, 1, 0) (one valley). Here k is in the reciprocal axes of the conventional cell. Valleys with a barrier of under 15 meV between them count as one.", "The undoped crystal's own electrons and holes change the coefficient by 10 μV/K or more up to 10¹⁸ per cm³ at 900 K, and the second set's often at heavier doping and lower temperature too. Those values hang on the gap, and on giving electrons and holes the same relaxation time.", "The undoped values hang on the gap, and the coefficient above all on the assumption that electrons and holes have the same relaxation time. At 600 and 900 K they hold only for a perfect crystal, since a real one's defects can outnumber so few carriers. At 300 K the gap is too wide for the sums to give them.", "A null Seebeck coefficient at one doping is where the Fermi level would lie over 0.5 eV beyond the gap, which wasn't calculated.", "The highest power factor is sought among the dopings of 10¹⁷ to 10²¹ per cm³ that give the coefficient the carriers' own sign, and leave the Fermi level within 0.5 eV of the gap. At 300 and 600 K it is still rising at one of those limits. At 300, 600 and 900 K its coefficient is under 100 μV/K in size, so the carriers' own conduction of heat would leave a poor thermoelectric."]}, "run_times": {"this_property": ["r²SCAN single point, 2 runs (8 atoms): 11 s (45 k-points) and 25 s (180 k-points) on 4 vCPUs (AMD EPYC).", "r²SCAN single point with band energies (8 atoms, 105 k-points, bands at 150 k-points): 19 s on 16 vCPUs (AMD EPYC).", "r²SCAN single point with band energies (8 atoms, 105 k-points, bands at 5 k-points): 15 s on 4 vCPUs (AMD EPYC).", "r²SCAN+SOC single point with band energies, 4 runs (8 atoms, 100 k-points): from 22 s (bands at 8 k-points) to 73 s (bands at 67 k-points) on 16 vCPUs (Intel Xeon), summing to 3.9 min.", "Gaussian-process model of a hybrid's correction to the bands, 3 runs: 1 s each on 4 vCPUs (Intel Xeon), summing to 3 s.", "HSE06+SOC single point with band energies, 2 runs (8 atoms, 16 k-points, light settings): 4.1 min (bands at 14 k-points) and 6.3 min (bands at 18 k-points) on 16 vCPUs (Intel Xeon).", "BoltzTraP2, band interpolation and Boltzmann transport (8 atoms, 6 bands, 167 irreducible k-points): 4 s on 4 vCPUs (Intel Xeon).", "BoltzTraP2, band interpolation and search for valleys (8 atoms, 6 bands, 167 irreducible k-points): 3 s on 4 vCPUs (Intel Xeon).", "Together these used 4.0 vCPU-hours."]}}